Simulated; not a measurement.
{"material": "amorphous SiO₂/largely crystalline HfO₂ with an oxide layer of 75% Mo and 25% V", "family": "dipole layers between amorphous silica and largely crystalline hafnia", "design": {"dopant": "V", "codopant": "Mo", "share": 75}, "added_cations_1e14_per_cm2": {"Mo": 5.44, "V": 1.81}, "method": "Learned potentials made this structure. NEP89 quenched the two films, and PET-MAD relaxed them, and then, with every mass set to 25 u, melted the middle of the stack at 5000 K, held it at 3200 K for 4.5 ps, cooled it to 1400 K in 9 ps and then to 100 K, and relaxed it. r²SCAN at 500 eV (PAW, Γ point, dipole correction) then relaxed it for up to 12 steps, towards 0.12 eV/Å. Atoms tagged 0 stayed where the potentials put them, and those tagged 2 moved as one body. The undoped stacks' and crystalline oxides' values were calculated beforehand in the DFT code, with the same PAW files. A threshold shift is the vacuum step of a blank, which is the same stack with a layer of HfO₂, less this stack's.", "check_against_measurements": "This method missed its check: for six elements, differences between mean shifts were 0.32 V off, where 0.25 was allowed and predicting no change gives 0.44. That supports a large change's direction, and not its size. The other quantities are unchecked. No measured shift was compared for Mo. No measured shift was compared for V.", "limits": "There is no silicon channel, gate metal or fixed charge, and the layer was put at the interface by hand. The potentials have no explicit long-range electrostatics. PET-MAD's energies favour large dipoles more than r²SCAN's do, so it probably exaggerates differences between layers. The slab's free faces can set its gap. The melt's height is fixed by an assumed volume for each oxide, which the added thickness mostly repeats.", "note": "This is one small glass. Its step scatters from glass to glass by 0.6 to 1.2 V, depending on the layer, so only the mean of many is a prediction. A state's shares are as the DFT code divides it among the atoms, and another division would give other shares.", "zero_of_the_shifts": "The blank only adds HfO₂ to HfO₂, which should shift nothing, yet its vacuum step lies 0.26 ± 0.05 V from that of the stack with no layer, for an unknown cause. So the zero of these shifts is unsure by about that much, and those from the blank were mostly more negative than the measured ones. This layer's mean shift is negative from the blank and positive from the stack with no layer, so the calculation doesn't show which way it moves a threshold.", "threshold_shift_of_all_cells_V": {"mean": -0.216, "standard_error": 0.086, "cells": 121, "mean_from_the_stack_with_no_layer": 0.033}, "r2SCAN": {"vacuum_step_hafnia_less_silica_eV": -0.771, "slab_gap_eV": 1.709, "highest_filled_state_shares": {"Si": 0.0, "O": 0.93, "Hf": 0.06, "Mo": 0.01, "V": 0.0}, "lowest_empty_state_shares": {"Si": 0.02, "O": 0.36, "Hf": 0.0, "Mo": 0.61, "V": 0.0}, "threshold_shift_V": -1.204, "largest_force_left_eV_per_angstrom": 0.494, "dopants": {"Mo": {"effective_coordination_number": 4.13, "oxygen_bond_angstrom": 1.808, "share_of_its_oxygens_on_Si": 0.12, "share_of_its_oxygens_on_Hf": 0.62}, "V": {"effective_coordination_number": 3.72, "oxygen_bond_angstrom": 1.706, "share_of_its_oxygens_on_Si": 0.12, "share_of_its_oxygens_on_Hf": 0.38}}, "Si_O_Si_bridges": 46, "oxygens_on_one_Si": 4, "O_O_bonds": 0}, "structure_from_the_learned_potentials": {"cell_angstrom": [10.5, 10.5, 31.0], "elements": "Si Si O O O Si O Si Si O O Si O O Si O O O O O O Si O O Si Si Si Si O O O Si O O O O Si O Si O O O O O Si O O O Si O O Si O Si O O Si O O O Si O Si O O O O O Si O Si O O O O Hf O Hf O Hf O O Hf O Hf Hf O O Hf O O O Hf O Hf O Hf O O O Hf O Hf O Hf Hf O Hf O O O O O O O O O O O O Hf O O O O Hf Hf O O Hf O O O Hf Hf Hf O Hf O O Hf O O O Mo Mo V O Mo O O V O O O O Mo O O O O O O O O O O O O Mo Mo O O O O", "tags": "0110110001000111101101101011110110011101111111001001001110100000110001002121111122221222211212122111112211122121112121212212121212222122211122111111111111111111111111111111111", "positions_angstrom": [[5.265, 9.789, 6.416], [7.449, 5.85, 9.421], [7.176, 3.861, 20.324], [4.364, 3.748, 6.821], [8.607, 5.522, 10.519], [1.287, 5.053, 12.679], [2.082, 4.79, 7.471], [4.171, 7.804, 8.429], [0.012, 1.104, 7.143], [3.679, 9.913, 12.099], [4.382, 6.175, 8.149], [0.307, 8.926, 6.151], [2.952, 1.602, 7.626], [9.599, 1.818, 13.375], [9.124, 8.607, 11.546], [7.955, 3.702, 13.415], [6.8, 5.688, 12.418], [5.263, 8.869, 7.793], [9.646, 3.317, 11.3], [9.43, 10.188, 11.815], [6.665, 4.502, 8.942], [3.012, 9.339, 10.741], [1.795, 2.916, 9.391], [0.81, 10.486, 6.255], [10.262, 0.451, 12.952], [8.231, 9.89, 6.388], [1.25, 7.907, 12.736], [6.456, 7.135, 11.81], [5.285, 9.697, 14.49], [1.337, 0.699, 12.542], [0.596, 0.721, 8.641], [6.669, 4.096, 12.541], [0.099, 4.303, 13.512], [3.448, 6.298, 5.78], [4.139, 8.991, 5.49], [7.63, 8.235, 12.019], [2.984, 0.696, 12.789], [6.725, 3.207, 11.146], [2.056, 1.378, 8.959], [1.752, 8.464, 11.288], [9.33, 8.278, 9.978], [10.269, 10.185, 14.422], [6.395, 6.862, 10.178], [1.754, 6.47, 13.26], [9.966, 4.669, 10.471], [3.699, 1.94, 12.109], [1.498, 8.148, 5.36], [10.365, 4.466, 8.948], [9.436, 3.321, 12.914], [6.758, 9.815, 5.73], [2.825, 8.132, 7.571], [5.76, 3.496, 9.855], [8.307, 6.558, 8.241], [2.994, 7.885, 5.963], [3.94, 8.277, 9.952], [2.716, 0.208, 9.886], [3.969, 3.523, 12.133], [8.932, 0.849, 6.78], [10.142, 7.83, 12.553], [9.318, 9.075, 5.462], [3.603, 5.219, 7.041], [0.397, 2.699, 7.032], [4.455, 2.186, 7.427], [5.073, 0.924, 6.59], [4.401, 4.027, 10.626], [0.718, 5.386, 11.196], [5.297, 2.321, 8.826], [10.45, 8.149, 7.57], [1.056, 3.74, 8.141], [5.171, 7.615, 12.677], [9.045, 8.014, 8.399], [8.076, 9.159, 7.821], [2.112, 5.661, 25.58], [8.76, 9.811, 17.362], [9.108, 5.661, 25.577], [2.125, 8.459, 20.105], [6.898, 1.163, 16.469], [3.73, 5.797, 21.546], [9.099, 9.711, 22.036], [7.422, 0.223, 21.538], [9.101, 2.852, 25.636], [2.106, 0.41, 25.586], [0.359, 1.702, 25.214], [0.363, 0.449, 23.63], [7.475, 5.703, 21.517], [9.114, 9.54, 24.117], [9.112, 0.412, 25.588], [0.358, 3.175, 23.828], [3.86, 6.951, 25.212], [5.864, 1.819, 21.616], [1.664, 9.721, 16.65], [5.609, 8.101, 25.639], [7.203, 3.082, 17.139], [5.605, 0.41, 25.573], [5.498, 8.386, 19.442], [7.367, 0.444, 23.63], [2.11, 4.288, 24.109], [9.206, 4.345, 21.809], [3.475, 2.148, 20.823], [2.103, 4.553, 21.806], [2.138, 3.377, 19.898], [5.62, 9.712, 22.028], [9.105, 4.286, 24.11], [7.346, 5.697, 23.63], [0.287, 5.989, 21.417], [3.991, 0.371, 21.519], [0.366, 4.602, 19.784], [5.603, 4.29, 24.113], [2.112, 2.853, 25.637], [6.085, 6.85, 17.919], [2.11, 8.103, 25.638], [8.865, 1.512, 21.075], [2.168, 9.951, 21.946], [1.097, 6.98, 16.447], [7.364, 8.421, 23.827], [5.533, 4.766, 22.028], [5.605, 5.659, 25.591], [2.208, 5.594, 18.253], [3.848, 0.442, 23.625], [9.08, 6.872, 21.585], [5.61, 9.532, 24.109], [5.602, 2.851, 25.637], [0.527, 7.126, 19.529], [3.861, 8.417, 23.819], [6.571, 7.142, 20.566], [3.855, 1.701, 25.206], [9.279, 3.149, 19.957], [3.857, 3.165, 23.812], [1.958, 7.16, 21.697], [7.359, 6.95, 25.214], [0.363, 8.421, 23.817], [0.364, 5.698, 23.625], [7.352, 3.171, 23.818], [0.21, 0.39, 21.403], [0.362, 6.954, 25.208], [2.111, 9.539, 24.111], [3.864, 5.694, 23.628], [0.01, 5.824, 18.069], [0.725, 9.856, 19.864], [0.203, 2.305, 18.346], [7.355, 1.704, 25.208], [9.115, 8.101, 25.64], [1.819, 8.827, 13.962], [8.903, 4.367, 18.219], [7.236, 6.609, 16.631], [7.332, 0.075, 17.828], [5.139, 8.14, 14.426], [3.837, 7.622, 15.45], [5.456, 3.094, 20.307], [3.901, 9.72, 19.911], [8.891, 6.912, 17.186], [4.318, 3.81, 17.22], [5.992, 9.359, 17.617], [2.968, 3.021, 18.004], [5.447, 1.906, 19.079], [0.733, 2.235, 20.788], [0.084, 2.768, 16.652], [3.076, 0.607, 14.427], [2.604, 4.158, 12.651], [6.716, 7.56, 15.176], [3.986, 7.234, 20.25], [5.198, 3.805, 13.158], [6.974, 9.958, 19.752], [3.155, 8.035, 18.078], [4.036, 4.386, 20.065], [7.19, 4.954, 16.073], [8.957, 2.725, 15.998], [5.157, 2.894, 16.152], [1.061, 1.653, 15.635], [2.762, 6.738, 16.945], [1.518, 10.294, 15.1], [8.0, 1.883, 18.598], [3.854, 5.255, 16.343], [0.636, 4.423, 16.514], [5.718, 4.178, 18.205]]}, "structure_after_r2SCAN": {"cell_angstrom": [10.5, 10.5, 31.0], "elements": "Si Si O O O Si O Si Si O O Si O O Si O O O O O O Si O O Si Si Si Si O O O Si O O O O Si O Si O O O O O Si O O O Si O O Si O Si O O Si O O O Si O Si O O O O O Si O Si O O O O Hf O Hf O Hf O O Hf O Hf Hf O O Hf O O O Hf O Hf O Hf O O O Hf O Hf O Hf Hf O Hf O O O O O O O O O O O O Hf O O O O Hf Hf O O Hf O O O Hf Hf Hf O Hf O O Hf O O O Mo Mo V O Mo O O V O O O O Mo O O O O O O O O O O O O Mo Mo O O O O", "tags": "0110110001000111101101101011110110011101111111001001001110100000110001002121111122221222211212122111112211122121112121212212121212222122211122111111111111111111111111111111111", "positions_angstrom": [[5.265, 9.789, 6.416], [7.471, 5.838, 9.43], [7.733, 3.601, 20.28], [4.364, 3.748, 6.821], [8.637, 5.51, 10.507], [1.302, 5.018, 12.672], [2.082, 4.79, 7.471], [4.171, 7.804, 8.429], [0.012, 1.104, 7.143], [3.827, 9.911, 12.06], [4.382, 6.175, 8.149], [0.307, 8.926, 6.151], [2.952, 1.602, 7.626], [9.769, 1.795, 13.381], [9.265, 8.588, 11.559], [7.956, 3.55, 13.43], [6.988, 5.66, 12.465], [5.263, 8.869, 7.793], [9.652, 3.302, 11.316], [9.628, 10.151, 11.854], [6.665, 4.502, 8.942], [3.073, 9.357, 10.744], [1.796, 2.915, 9.388], [0.81, 10.486, 6.255], [10.446, 0.425, 13.005], [8.231, 9.89, 6.388], [1.376, 7.87, 12.761], [6.608, 7.104, 11.86], [5.614, 9.559, 14.646], [1.517, 0.701, 12.583], [0.596, 0.721, 8.641], [6.71, 4.082, 12.565], [0.083, 4.335, 13.515], [3.448, 6.298, 5.78], [4.139, 8.991, 5.49], [7.773, 8.214, 12.041], [3.158, 0.676, 12.804], [6.709, 3.212, 11.153], [2.056, 1.378, 8.959], [1.838, 8.476, 11.318], [9.382, 8.281, 9.971], [10.481, 10.158, 14.46], [6.446, 6.838, 10.235], [1.868, 6.408, 13.229], [9.983, 4.644, 10.48], [3.877, 1.93, 12.141], [1.498, 8.148, 5.36], [10.365, 4.466, 8.948], [9.471, 3.28, 12.941], [6.758, 9.815, 5.73], [2.825, 8.132, 7.571], [5.756, 3.5, 9.857], [8.307, 6.558, 8.241], [2.994, 7.885, 5.963], [3.968, 8.278, 9.943], [2.731, 0.221, 9.894], [3.997, 3.534, 12.129], [8.932, 0.849, 6.78], [10.267, 7.775, 12.556], [9.318, 9.075, 5.462], [3.603, 5.219, 7.041], [0.397, 2.699, 7.032], [4.455, 2.186, 7.427], [5.073, 0.924, 6.59], [4.391, 4.038, 10.609], [0.737, 5.364, 11.19], [5.297, 2.321, 8.826], [10.45, 8.149, 7.57], [1.056, 3.74, 8.141], [5.352, 7.585, 12.756], [9.045, 8.014, 8.399], [8.076, 9.159, 7.821], [2.704, 5.342, 25.606], [9.614, 9.799, 17.425], [9.699, 5.342, 25.602], [2.723, 8.189, 20.154], [7.391, 0.808, 16.559], [4.3, 5.502, 21.576], [9.682, 9.42, 22.051], [8.008, -0.064, 21.573], [9.692, 2.532, 25.662], [2.698, 0.091, 25.612], [0.95, 1.383, 25.24], [0.954, 0.13, 23.656], [8.069, 5.395, 21.561], [9.706, 9.221, 24.142], [9.704, 0.093, 25.614], [0.95, 2.856, 23.854], [4.451, 6.631, 25.238], [6.415, 1.542, 21.624], [1.988, 9.603, 16.651], [6.201, 7.781, 25.665], [7.624, 2.812, 17.159], [6.197, 0.091, 25.598], [6.146, 8.089, 19.516], [7.959, 0.124, 23.656], [2.702, 3.969, 24.135], [9.759, 4.028, 21.827], [4.024, 1.82, 20.762], [2.671, 4.24, 21.828], [2.677, 3.075, 19.9], [6.219, 9.401, 22.034], [9.697, 3.967, 24.136], [7.937, 5.378, 23.656], [0.878, 5.69, 21.468], [4.583, 0.086, 21.53], [0.914, 4.363, 19.814], [6.194, 3.971, 24.139], [2.704, 2.534, 25.663], [6.292, 6.472, 18.033], [2.701, 7.784, 25.664], [9.437, 1.203, 21.051], [2.77, 9.639, 21.963], [1.485, 6.819, 16.559], [7.956, 8.102, 23.853], [6.129, 4.479, 22.047], [6.197, 5.339, 25.617], [2.709, 5.368, 18.266], [4.439, 0.122, 23.651], [9.668, 6.553, 21.707], [6.202, 9.213, 24.135], [6.194, 2.532, 25.663], [1.062, 6.88, 19.618], [4.452, 8.098, 23.845], [7.254, 6.878, 20.57], [4.446, 1.382, 25.232], [9.87, 2.846, 19.972], [4.448, 2.846, 23.837], [2.568, 6.842, 21.726], [7.951, 6.631, 25.24], [0.954, 8.102, 23.843], [0.956, 5.379, 23.651], [7.944, 2.852, 23.844], [0.794, 0.097, 21.431], [0.954, 6.635, 25.234], [2.703, 9.22, 24.137], [4.456, 5.375, 23.654], [0.49, 5.664, 18.133], [1.326, 9.588, 19.893], [0.8, 2.137, 18.408], [7.947, 1.385, 25.234], [9.706, 7.781, 25.666], [1.984, 8.76, 13.974], [9.552, 4.029, 18.152], [7.554, 6.52, 16.808], [8.075, -0.211, 17.85], [5.468, 8.002, 14.523], [4.126, 7.484, 15.492], [6.024, 2.82, 20.314], [4.532, 9.44, 19.929], [9.204, 6.728, 17.476], [4.805, 3.628, 17.163], [7.075, 8.741, 17.624], [3.539, 2.798, 17.995], [6.049, 1.668, 19.058], [1.286, 1.959, 20.841], [0.376, 2.719, 16.763], [3.308, 0.52, 14.427], [2.567, 4.043, 12.609], [6.997, 7.318, 15.228], [4.612, 6.961, 20.306], [5.202, 3.928, 13.147], [7.518, 9.81, 19.737], [3.567, 7.852, 18.134], [4.589, 4.089, 20.106], [7.648, 4.86, 16.282], [9.29, 2.635, 15.952], [5.719, 2.701, 16.117], [1.299, 1.561, 15.72], [3.178, 6.564, 16.989], [1.749, 10.239, 15.14], [8.58, 1.652, 18.577], [4.298, 5.08, 16.322], [1.087, 4.286, 16.502], [6.163, 3.941, 18.207]]}, "run_times": ["melt and quench of 2 cells with the learned potential PET-MAD, 64 runs (175 atoms): 3,344 to 6,126 s each on 4 vCPUs (AMD EPYC, Intel Xeon).", "r²SCAN relaxation, 128 runs (175 atoms): 108 to 1,922 s each on 16 vCPUs (AMD EPYC, Intel Xeon).", "HSE06 single point, 3 runs (175 atoms): 608 to 1,364 s each on 16 vCPUs (AMD EPYC, Intel Xeon)."]}